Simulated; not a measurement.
{"formula": "MgHfCoNi", "space_group": "F-43m", "property": "magnetic ground state among collinear orders", "method": {"name": "r²SCAN", "program": "dft", "known_error": "On metals of V to Ni other than oxides and halides in our tests, it told rightly whether a magnet has a net moment or is an antiferromagnet in 82 of 96, made strong magnets' net moments 14% too large on average, and gave moments to 13 of 22 that have no magnetic order. Its competing phases and elements may have used any of our builds. Put on one zero, their energies agreed within 0.13 meV per atom in nine of ten, but about one magnetic run in fifty ended in another state."}, "notes": ["The moments are spins alone, and a site's is that within a sphere whose radius is about 0.4 of its atom's shortest bond.", "The values with spin–orbit coupling rest on a further run, with no atom moved and the spins started along c. All the others leave it out.", "r²SCAN puts the magnetic metals Cr, Fe and Co too low in energy beside many of their compounds, so one that has been made can seem unstable, most of all where that element is among its competing phases.", "Plain r²SCAN's moments in the antiferromagnetic metals that we tested were about right where the measured ones are large, but 1 to 2 μB too high where those are about 2 μB or less. Plain r²SCAN also gives moments, small or large, to many metals that have no magnetic order."], "caution": "Some of these results are doubtful; see the notes after them.", "structure": {"cell": {"a": 6.176}, "sites": [["Mg", "4a", 0, 0, 0], ["Hf", "4b", 0.5, 0.5, 0.5], ["Co", "4c", 0.25, 0.25, 0.25], ["Ni", "4d", 0.75, 0.75, 0.75]], "relaxed_in": "r²SCAN", "starting_structure": "a calculated one from the Alexandria database"}, "values": {"magnetic_order": "antiferromagnetic", "kind_of_order_is_decided_in_this_method": true, "net_moment_μB_per_formula_unit": 0.0, "site_moments_μB": {"Co": [1.39, -1.39], "Ni": [0.23, -0.23]}, "with_spin_orbit": {"sizes_of_spin_moments_μB": {"Co": 1.39, "Ni": 0.24}}, "without_it_on_the_same_k_points": {"sizes_of_spin_moments_μB": {"Co": 1.39, "Ni": 0.24}}, "list_of_orders": [{"order": "the ground state's order (spins opposed in 2/3 of the Co–Co pairs at 4.37 Å and none at 6.18 Å)", "energy_meV_per_magnetic_atom": -25}, {"order": "parallel spins", "energy_meV_per_magnetic_atom": 0}, {"order": "spins opposed in 2/3 of the Co–Co pairs at 4.37 Å and 1/3 at 6.18 Å", "energy_meV_per_magnetic_atom": 56}, {"order": "spins opposed in half of the Co–Co pairs at 4.37 Å and all at 6.18 Å", "energy_meV_per_magnetic_atom": 159}]}, "ground_state": {"method": "r²SCAN", "program": "dft", "energy_above_hull_meV_per_atom": 57}, "notes_on_the_results": {"notes": ["By their coarse meshes of k-points, the list's energies can be several meV off.", "Spins are opposed in 2/3 of the Co–Co pairs at 4.37 Å and in none at 6.18 Å. The spins form alternating (100) layers, 3.1 Å apart.", "This is the lowest state found from six collinear starts. The list's distances and energies, per Co, are from rougher runs with fewer k-points, on the structure relaxed from parallel spins. With the full k-points, and relaxed only where that promised a gain, this state lies 21 meV per Co below parallel spins. Relaxing this order promised next to no gain, so its structure is the one to which the parallel start relaxed. The list leaves out the state without moments, which lies at +270."]}}